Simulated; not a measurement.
{"formula": "Ba2CaAg2CuF14", "space_group": "C2/c", "property": "relaxed structure and formation energy", "method": {"name": "r²SCAN", "program": "dft", "known_error": "On oxides and halides in our tests, it missed measured formation enthalpies by 0.07 eV per atom and volumes by 1% on average. Its competing phases and elements may have used any of our builds. Put on one zero, their energies agreed within 0.13 meV per atom in nine of ten, but about one magnetic run in fifty ended in another state."}, "notes": ["DFT took every step of the relaxation. No distortion of lower symmetry was looked for, except any that an order of spins or orbitals brings, so the crystal may be unstable against one.", "The hull is built from a list of measured and predicted phases of these elements, in the same method. Most of those were relaxed by a learned potential and then loosely by DFT, which in a few left the potential's cell as it was.", "In our tests the cohesive energies of 22 transition metals missed by 0.4 eV per atom on average, and a compound carries its elements' errors in proportion.", "A label such as F1 counts that element's sites, in the structure's order.", "Its gap is called direct or indirect in the zone of the magnetic cell, which is twice as large as the crystal's primitive cell and folds its bands.", "r²SCAN can choose the wrong magnetic order, or give one to a crystal that really has none."], "caution": "Some of these results are doubtful; see the notes after them.", "structure": {"cell": {"a": 13.713, "b": 5.441, "c": 15.078, "beta": 90.8}, "sites": [["Ag", "8f", 0.1154, 0.4772, 0.3766], ["Ba", "8f", 0.1956, 0.4395, 0.1224], ["Ca", "4e", 0, 0.9274, 0.25], ["Cu", "4a", 0, 0, 0], ["F", "8f", 0.0223, 0.4201, 0.6635], ["F", "8f", 0.0441, 0.0782, 0.1151], ["F", "8f", 0.0786, 0.2894, 0.4949], ["F", "8f", 0.1166, 0.1977, 0.958], ["F", "8f", 0.1314, 0.1858, 0.2835], ["F", "8f", 0.1641, 0.2907, 0.7746], ["F", "8f", 0.2433, 0.0689, 0.5811]], "relaxed_in": "r²SCAN", "before_relaxation": {"source": "a calculated one from the Materials Project", "space_group": "Cc", "cell": {"a": 14.204, "b": 5.579, "c": 15.372, "beta": 91.26}, "sites": [["Ag", "4a", 0, 0.0282, 0], ["Ag", "4a", 0.2404, 0.0295, 0.2509], ["Ba", "4a", 0.3105, 0.0757, 0.0003], ["Ba", "4a", 0.4283, 0.4214, 0.7502], ["Ca", "4a", 0.1206, 0.4163, 0.6261], ["Cu", "4a", 0.1169, 0.4979, 0.8756], ["F", "4a", 0.0382, 0.2223, 0.8834], ["F", "4a", 0.0727, 0.4338, 0.262], ["F", "4a", 0.1012, 0.083, 0.7165], ["F", "4a", 0.1378, 0.0846, 0.5344], ["F", "4a", 0.1647, 0.4324, 0.9884], ["F", "4a", 0.1968, 0.2327, 0.3641], ["F", "4a", 0.2435, 0.314, 0.1567], ["F", "4a", 0.2589, 0.2714, 0.8361], ["F", "4a", 0.2847, 0.209, 0.6466], ["F", "4a", 0.358, 0.4013, 0.4704], ["F", "4a", 0.3803, 0.1038, 0.2816], ["F", "4a", 0.4557, 0.29, 0.102], ["F", "4a", 0.4801, 0.2262, 0.915], ["F", "4a", 0.4981, 0.1887, 0.5954]]}}, "values": {"formation_energy_eV_per_atom": -2.675, "energy_above_hull_meV_per_atom": 42, "cohesive_energy_eV_per_atom": 4.08, "band_gap_eV": 0.26, "gap_is_direct": true, "least_direct_gap_eV": 0.26, "density_g_per_cm3": 5.08, "volume_Å3_per_atom": 14.06, "magnetic_order": "antiferromagnetic", "kind_of_order_is_decided_in_this_method": true, "net_moment_μB_per_formula_unit": 0.0, "dimensions_of_bonding": 3, "is_polar": false, "nearest_neighbours_Å": {"Cu–F": 1.88, "Ag–F": 2.05, "Ca–F": 2.28, "Ba–F": 2.58}, "neighbours": {"Ag": "6 F at 2.05 to 2.15 Å [AgF₆ octahedron, angles 85 to 103°]", "Ba": "12 F at 2.58 to 3.27 Å [distorted BaF₁₂ anticuboctahedron]", "Ca": "8 F at 2.28 to 2.57 Å", "Cu": "6 F (2 at 1.88, 2 at 1.91 and 2 at 2.03 Å) [CuF₆ octahedron, angles 86 to 94°]", "F1": "1 Ag at 2.05 Å, 1 Ca at 2.32 Å and 1 Ba at 2.58 Å", "F2": "1 Cu at 1.88 Å, 1 Ca at 2.28 Å and 1 Ba at 2.86 Å", "F3": "1 Cu at 1.91 Å, 1 Ag at 2.12 Å (Cu–F–Ag 125°) and 1 Ba at 2.89 Å", "F4": "1 Cu at 2.03 Å, 1 Ag at 2.15 Å (Cu–F–Ag 128°) and 2 Ba at 2.96 and 3.00 Å", "F5 and F6": "1 Ag at 2.11 to 2.13 Å, 1 Ca at 2.34 to 2.57 Å and 2 Ba at 2.76 to 3.06 Å", "F7": "1 Ag at 2.05 Å and 3 Ba (1 at 2.83, 1 at 2.91 and 1 at 3.27 Å)"}, "shortest_distances_of_other_pairs_Å": {"Ag–Ca": 3.47, "Ag–Cu": 3.58, "Ag–Ba": 3.61, "Ca–Cu": 3.79}, "lowest_mixture_of_other_formulas": [{"formula": "Ba3Cu2F12", "space_group": "Pnnm", "share_of_atoms": 0.425, "formation_energy_eV_per_atom": -3.083, "structure_is_by_analogy": true}, {"formula": "CaAgF4", "space_group": "I4/mcm", "share_of_atoms": 0.3, "formation_energy_eV_per_atom": -2.798, "structure_is_by_analogy": true}, {"formula": "BaAg2F8", "space_group": "I-4", "share_of_atoms": 0.275, "formation_energy_eV_per_atom": -2.065, "structure_is_by_analogy": true}], "energy_above_that_mixture_meV_per_atom": 42}, "notes_on_the_results": {"notes": ["The crystal's relaxation began in space group Cc with 40 atoms in the primitive cell, and ended within 0.03 Å of the higher symmetry of space group C2/c.", "Through its 6 F, Ag shares faces with 2 Ba, edges with 2 Ba and 1 Ca, and corners with 1 Ba, 1 Ca and 2 Cu. Through its 12 F, Ba shares faces with 2 Ag and 1 Ba, edges with 2 Ag, 3 Ba, 3 Ca and 1 Cu, and corners with 1 Ag, 2 Ba and 2 Cu. Through its 8 F, Ca shares edges with 2 Ag and 6 Ba, and corners with 2 Ag and 2 Cu. Through its 6 F, Cu shares edges with 2 Ba, and corners with 4 Ag, 4 Ba and 2 Ca.", "Started from a learned potential's guess instead, DFT ends with 24 of the 40 atoms over 0.15 Å from the places that are given, by up to 0.43 Å for F, in a cell that is strained by up to 3%, and with other spins. That is 135 meV higher for all 40 atoms together, though on another k-mesh.", "The formation energy is relative to fcc Ag, bcc Ba, fcc Ca, fcc Cu and F₂ molecules.", "No other structure of this formula was found to lie lower.", "Without a U, the gap in r²SCAN of a compound with moments on an open d shell can be several times too narrow."]}, "run_times": {"relaxation_and_ground_state": ["The learned potential PET-MAD, first guess at the structure, which DFT may not use (40 atoms): 13 s on 4 vCPUs (Intel Xeon).", "r²SCAN single point, 49 runs: from 22 s (40 atoms, 40 k-points, light settings) to 5.3 min (160 atoms, 18 k-points, spin-polarised, light settings) on 16 vCPUs, summing to 70 min.", "r²SCAN relaxation, 16 runs (spin-polarised): from 75 s (40 atoms, 16 k-points, 7 steps) to 14 min (160 atoms, 12 k-points, 11 steps) on 16 vCPUs (AMD EPYC), summing to 87 min.", "r²SCAN relaxation (80 atoms, 96 k-points, spin-polarised, 2 steps): 4.7 min on 32 vCPUs (Intel Xeon).", "r²SCAN single point with band energies, 2 runs (80 atoms, 96 k-points, spin-polarised): 9.4 min (bands at 47 k-points) and 13 min (bands at 80 k-points) on 16 vCPUs (AMD EPYC).", "Together these used 50 vCPU-hours."]}}